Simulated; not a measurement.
{"formula": "LuCr4Al8", "space_group": "I4/mmm", "property": "electric field gradients and quadrupole couplings", "method": {"name": "r²SCAN", "program": "dft", "known_error": "In our tests on 74 crystals, none a known magnet or with a U, 83 quadrupole couplings lay typically 10% from the measured ones, but small ones can be far off, and in four salts with nearly degenerate d orbitals Fe's Mössbauer splittings were mostly 1.6 to 3 times too large."}, "notes": ["The gradients are for atoms at rest. Vzz is the tensor's principal value of largest size. A coupling is the size of eQVzz/h, for the isotope's tabulated quadrupole moment Q (Stone, IAEA, INDC(NDS)-0833, 2021). A site's number counts its element's sites in the structure's order.", "Spin–orbit coupling is left out, which can move the gradients at and beside Lu. In our tests it moved some heavy elements' by next to nothing, and Bi's in Bi₂Se₃ by over half.", "The gradients are those of the magnetic state, whose order, uneven filling of the orbitals or slight distortion can give a site a gradient or an asymmetry that the structure's symmetry forbids. Where it makes a site's atoms differ, the largest is given. An NQR line leaves out the hyperfine field of that order, which would split it.", "The remaining notes are on the crystal's structure and ground state.", "r²SCAN puts the magnetic metals Cr, Fe and Co too low in energy beside many of their compounds, so one that has been made can seem unstable, most of all where that element is among its competing phases.", "r²SCAN can give a metal moments that are too large, or that the real one lacks, and can choose the wrong order."], "caution": "Some of these results are doubtful; see the notes after them.", "values": {"sites": {"Lu": {"Vzz_1e21_V_per_m2": 10.9, "asymmetry": 0.0, "isotope": "175Lu", "quadrupole_coupling_size_MHz": 918, "highest_NQR_line_MHz": 197}, "Cr": {"Vzz_1e21_V_per_m2": -3.34, "asymmetry": 0.07, "isotope": "53Cr", "quadrupole_coupling_size_MHz": 12.1, "highest_NQR_line_MHz": 6.05}, "Al1": {"Vzz_1e21_V_per_m2": 1.85, "asymmetry": 0.71, "Vzz_axis": "along c", "isotope": "27Al", "quadrupole_coupling_size_MHz": 6.56, "highest_NQR_line_MHz": 1.82}, "Al2": {"Vzz_1e21_V_per_m2": 2.88, "asymmetry": 0.79, "Vzz_axis": "at right angles to c", "isotope": "27Al", "quadrupole_coupling_size_MHz": 10.2, "highest_NQR_line_MHz": 2.79}}}, "structure": {"cell": {"a": 8.958, "c": 5.175}, "sites": [["Lu", "2a", 0, 0, 0], ["Cr", "8f", 0.25, 0.25, 0.25], ["Al", "8i", 0.3475, 0, 0], ["Al", "8j", 0.2759, 0.5, 0]], "relaxed_in": "r²SCAN", "starting_structure": "a calculated one from the Materials Project"}, "ground_state": {"method": "r²SCAN", "program": "dft", "energy_above_hull_meV_per_atom": 8, "magnetic_order": "antiferromagnetic"}, "notes_on_the_results": {"notes": ["By Löwdin's projections, Al1's p orbital along the axis of Vzz holds 0.66 electrons, and the two across it 0.81 each on average; Al2's p orbital along the axis of Vzz holds 0.67 electrons, and the two across it 0.83 each on average. These counts move charge from anions to cations, so they compare only between sites with like neighbours, and to about 0.03 electron. In our tests an imbalance of under 0.2 electron followed the gradient poorly.", "At Lu and Cr, a coarser mesh of k-points may change the gradient by up to a quarter, or by 0.04 × 10²¹ V/m² where it is small."]}, "run_times": {"this_property": ["r²SCAN single point with electric field gradients, 2 runs (26 atoms, spin-polarised): 23 s (250 k-points) and 25 s (128 k-points) on 16 vCPUs (AMD EPYC).", "r²SCAN single point (26 atoms, 250 k-points, spin-polarised): 31 s on 16 vCPUs (AMD EPYC).", "Together these used 21 vCPU-minutes."]}}